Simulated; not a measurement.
{"formula": "KAu4In6", "space_group": "P-6m2", "property": "orbital make-up of the electronic states", "method": {"name": "r²SCAN, with Löwdin's projections of the states", "program": "our DFT code", "known_error": "In our tests on 61 crystals, our DFT code and VASP agreed within 0.05 eV on a centre and 1 point on a share nine times in ten, but another choice of orbitals often changes a share by 10 to 60% of itself, and typically moves a centre by 0.1 eV, or by 0.3 for an early metal's d and 0.7 for a metal's p."}, "notes": ["Our DFT code projects the states on free atoms' orbitals, made orthogonal by Löwdin's method, and our own script averages over energy, so counts and shares are approximate.", "A shell's centre is the mean energy of the middle 80% of its filled states, over all its element's atoms, and its marks are the means around their 10% and 90% points. Its count includes its share of the bonds, so a formally empty shell has one too.", "Energies are from the Fermi level, and states are counted down to −12 eV, or −17 for K 3p, In 5s and In 5p. A shell may have gaps between its marks, so its centre is a mean and needn't be a level. Weight in a distant band can pull a mark far out, and the centre too.", "Densities of states are of both spins, and are converged to about 5%, except beside narrow peaks and in dips. Those at the Fermi level are averaged over about 0.1 eV, so beside a steep edge they take in its tail.", "The empty d shell of K isn't projected on, though those of Ca, Sr and Ba are. So the other atoms' figures take in part of that weight, and can read up to about a fifth higher than they would beside one of those three.", "The rest of the states lies in shells that aren't named, such as most elements' outer s, or in no orbital, as between the atoms. Most metals' empty p shells aren't projected on, so their neighbours' counts and shares take in part of that weight.", "These states are calculated without spin–orbit coupling, which would split Au 5d and In 5p."], "values": {"filled_shells": {"K 3p": {"electrons_per_atom": 6.0, "centre_eV": -14.85, "lower_mark_eV": -15.0, "upper_mark_eV": -14.8}, "Au 5d": {"electrons_per_atom": 9.6, "centre_eV": -4.96, "lower_mark_eV": -6.0, "upper_mark_eV": -3.8}, "In 5s": {"electrons_per_atom": 1.3, "centre_eV": -5.29, "lower_mark_eV": -8.8, "upper_mark_eV": -1.1}, "In 5p": {"electrons_per_atom": 2.0, "centre_eV": -3.61, "lower_mark_eV": -7.8, "upper_mark_eV": -0.6}}, "states_at_the_fermi_level_per_eV_per_atom": 0.31, "mean_states_per_eV_per_atom_in_ranges_from_the_fermi_level": {"−1.5 to 0 eV": 0.35, "−0.3 to 0 eV": 0.28, "0 to 0.3 eV": 0.32, "0 to 1.5 eV": 0.3}, "shares_at_the_fermi_level_percent": {"In 5p": 59, "In 5s": 18, "Au 5d": 8, "the rest": 14}, "states_at_the_fermi_level_per_eV_per_atom_of_its_element": {"Au 5d": 0.071, "In 5s": 0.1, "In 5p": 0.33}}, "structure": {"cell": {"a": 8.132, "c": 4.477}, "sites": [["K", "1a", 0, 0, 0], ["Au", "1c", "1/3", "2/3", 0], ["Au", "3k", 0.7963, 0.2037, 0.5], ["In", "3j", 0.5345, 0.4655, 0], ["In", "3k", 0.1959, 0.8041, 0.5]], "relaxed_in": "r²SCAN", "starting_structure": "a measured one from the Crystallography Open Database"}, "ground_state": {"method": "r²SCAN", "program": "our DFT code", "energy_above_hull_meV_per_atom": 7, "magnetic_order": "none"}, "notes_on_the_results": {"notes": ["Within 1.5 eV of the Fermi level the density of states, per eV and atom and averaged over about 0.1 eV, is highest (0.40) at −1.00 eV. Within 1.5 eV of the Fermi level it is lowest (0.25) at +1.10 eV."]}, "run_times": {"this_property": ["Our DFT code, r²SCAN single point with density of states (11 atoms, 200 k-points, 1,500-point k-mesh for the density of states): 33 s on 16 vCPUs (AMD EPYC)."]}}